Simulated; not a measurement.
{"formula": "SrGa2As2", "space_group": "P2/m", "property": "point defect", "of": {"defect": "P on As's site", "site": ["As", "2n", 0.244, 0.5, 0.0236]}, "method": {"name": "r²SCAN supercell at one k-point, searched from several starting structures in PBEsol, corrected for its size, and set against HSE06's band edges", "program": "VASP 6.6.1, with our DFT code for the band edges and the permittivity, and pydefect 0.10.1 for the correction"}, "notes": ["An electron that might trap itself beside it wasn't sought. Only the nearest neighbours are listed, so longer bonds may be left out."], "caution": "Some of these results are doubtful; see the notes after them.", "structure": {"cell": {"a": 9.621, "b": 4.056, "c": 12.559, "beta": 95.84}, "sites": [["Sr", "1a", 0, 0, 0], ["Sr", "1g", 0.5, 0, 0.5], ["Sr", "2n", 0.2011, 0.5, 0.2758], ["Ga", "2m", 0.1077, 0, 0.5633], ["Ga", "2m", 0.4, 0, 0.0533], ["Ga", "2n", 0.196, 0.5, 0.8238], ["Ga", "2n", 0.3932, 0.5, 0.7198], ["As", "2m", 0.0522, 0, 0.7576], ["As", "2m", 0.4504, 0, 0.2536], ["As", "2n", 0.244, 0.5, 0.0236], ["As", "2n", 0.2594, 0.5, 0.5343]], "relaxed_in": "r²SCAN", "starting_structure": "a calculated one from the Materials Project"}, "values": {"host_band_gap_eV": 0.83, "stable_charges": [0], "transition_levels": [], "formation_energy_with_fermi_level_at_valence_band_top_eV": {"0": 0.01}, "formation_energy_with_fermi_level_in_mid_gap_eV": 0.01, "growth_for_these_energies": {"favours_the_defect": "most", "chemical_potentials_from_elements_at_0_K_eV": {"P": -0.93, "As": -0.89}, "in_equilibrium_with": ["solid SrGa₄ from the Materials Project", "solid GaP from the Materials Project", "solid Sr₃GaAs₃ from the Materials Project"]}}, "ground_state": {"method": "r²SCAN", "program": "our DFT code", "energy_above_hull_meV_per_atom": 0, "magnetic_order": "none"}, "notes_on_the_results": {"notes": ["Charges from +2 to −2 were calculated, in a supercell of 60 atoms whose images lie 9.6 Å apart. There, at one mean-value k-point, away from Γ, VASP relaxed 18 defect structures with PBEsol, and then, with r²SCAN, the best at each charge that the defect held. A relaxation stops, often at its first step in the second functional, once it is predicted to gain under 4 meV more in the first or 8 meV in the second, and that gain is counted. One that runs out of steps may have up to 50 meV left. The size correction (after Kumagai and Oba) uses a static permittivity of 16.7 to 18.6 by axis. Of three sites it is on the one that is lowest at a charge of 0, by 0.01 and 0.05 eV in PBEsol. Its other charges were started only there, and on another site its levels may differ. Of the four sites that As has, only three were calculated.", "Aligned by the mean electrostatic potential, HSE06's valence-band top lies 0.13 eV below r²SCAN's, and its conduction-band bottom 0.13 eV above r²SCAN's, whose gap is 0.57 eV with the supercell's settings. Unless it is said below, a deep level stays put while those edges move, so its depth changes by that edge's shift.", "The defect is neutral at every Fermi level, with no level in the gap.", "At a charge of 0, it has 3 Ga at 2.43 to 2.47 Å, where As had 3 Ga at 2.52 Å.", "With the Fermi level at the valence-band top, the formation energy is 3.17 eV at a charge of +2. By these runs that charge is never stable, and in a larger cell the defect may not keep it.", "The remaining notes are on the crystal's structure and ground state.", "At its size, the gap in r²SCAN is typically 20 to 40% too narrow, by our tests, and can be under half the real one."], "on_the_method": {"known_error": "This sort of defect wasn't checked systematically, but donors' levels deeper than 0.1 eV were 0.4 eV from measured ones on average, and anion vacancies' 0.6 eV; formation energies were 0.5 eV off for Schottky and Frenkel pairs, nearly all in halides, and a like calculation of neutral oxygen vacancies was 0.8 eV off."}}, "run_times": {"this_property": ["Our DFT code, r²SCAN single point (20 atoms, 24 k-points): 19 s on 4 vCPUs (Intel Xeon 6975P-C).", "Our DFT code, HSE06 single point with band energies (20 atoms, 36 k-points, bands at 2 k-points): 31 min on 32 vCPUs (AMD EPYC).", "Our DFT code, r²SCAN single point with band energies (20 atoms, 48 k-points, bands at 4 k-points): 12 s on 16 vCPUs (AMD EPYC).", "Our DFT code, r²SCAN DFPT Γ-point phonons, permittivity and Born charges with their ground state (20 atoms, 84 k-points, further k-points of its own for the field's response): 9.8 min on 16 vCPUs (AMD EPYC).", "pydefect, finite-size charge corrections, 14 runs: 2 s each on 4 vCPUs, summing to 28 s.", "Its runs, timed or not, include those on the perfect crystal, and any on an element, but not those behind its hull of competing phases."]}}